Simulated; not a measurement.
{"formula": "CsRbBeCl4", "space_group": "P2_1/m", "property": "relaxed structure and formation energy", "method": {"name": "r²SCAN+rVV10", "program": "dft"}, "notes": ["A learned potential took the relaxation's first steps, and DFT finished it. No distortion of lower symmetry was looked for, except any that an order of spins or orbitals brings, so the crystal may be unstable against one.", "The hull is built from a list of measured and predicted phases of these elements, in the same method. Most of those were relaxed by a learned potential and then loosely by DFT, which in a few left the potential's cell as it was.", "A label such as Cl1 counts that element's sites, in the structure's order.", "The formation energy is relative to bcc Cs, bcc Rb, hcp Be and Cl₂ molecules.", "Our list of phases has no other structure of this formula, so none was compared.", "The gap of a halide in r²SCAN+rVV10 is typically 25 to 35% too narrow, by our tests."], "values": {"formation_energy_eV_per_atom": -2.157, "energy_above_hull_meV_per_atom": 6, "cohesive_energy_eV_per_atom": 3.69, "band_gap_eV": 6.25, "gap_is_direct": false, "least_direct_gap_eV": 6.31, "density_g_per_cm3": 3.08, "volume_Å3_per_atom": 28.47, "magnetic_order": "none", "dimensions_of_bonding": 3, "is_polar": false, "nearest_neighbours_Å": {"Be–Cl": 2.02, "Rb–Cl": 3.19, "Cs–Cl": 3.5}, "neighbours": {"Cs": "10 Cl at 3.50 to 3.96 Å and 1 Be at 3.98 Å [1 more Cl at 4.54 Å]", "Rb": "9 Cl at 3.19 to 3.55 Å and 1 Be at 3.49 Å", "Be": "4 Cl (3 at 2.02 and 1 at 2.08 Å) [BeCl₄ tetrahedron]", "Cl1": "1 Be at 2.08 Å, 4 Rb (1 at 3.19, 1 at 3.26 and 2 at 3.55 Å) and 1 Cs at 3.54 Å", "Cl2": "1 Be at 2.02 Å, 1 Rb at 3.21 Å and 3 Cs (2 at 3.50 and 1 at 3.62 Å)", "Cl3": "1 Be at 2.02 Å, 2 Rb at 3.31 and 3.42 Å and 3 Cs (1 at 3.52, 1 at 3.68 and 1 at 3.96 Å)"}, "lowest_mixture_of_other_formulas": [{"formula": "Cs2BeCl4", "space_group": "Pnma", "share_of_atoms": 0.5, "formation_energy_eV_per_atom": -2.184, "structure_is_from": "the Materials Project"}, {"formula": "Rb2BeCl4", "space_group": "Pnma", "share_of_atoms": 0.5, "formation_energy_eV_per_atom": -2.14, "structure_is_by_analogy": true}], "energy_above_that_mixture_meV_per_atom": 6}, "structure": {"cell": {"a": 6.43, "b": 6.908, "c": 9.626, "beta": 111.25}, "sites": [["Cs", "2e", 0.1297, 0.25, 0.3916], ["Rb", "2e", 0.2955, 0.25, 0.9754], ["Be", "2e", 0.6506, 0.25, 0.7741], ["Cl", "2e", 0.8158, 0.25, 0.0038], ["Cl", "2e", 0.8708, 0.25, 0.6687], ["Cl", "4f", 0.4573, 0.0099, 0.7206]], "relaxed_in": "r²SCAN+rVV10", "before_relaxation": {"source": "a calculated one from the Alexandria database", "space_group": "P2_1/m", "cell": {"a": 6.813, "b": 7.128, "c": 9.837, "beta": 109.79}, "sites": [["Cs", "2e", 0.1706, 0.25, 0.4055], ["Rb", "2e", 0.2934, 0.25, 0.9702], ["Be", "2e", 0.6735, 0.25, 0.784], ["Cl", "2e", 0.822, 0.25, 0.0046], ["Cl", "2e", 0.881, 0.25, 0.6756], ["Cl", "4f", 0.4871, 0.0182, 0.7309]]}}, "notes_on_the_results": {"notes": ["No moments survive from a start with parallel spins.", "The band gap is indirect, from the zone-boundary point k = (0.5, 0, −0.5) to Γ. The least direct gap lies at Γ. Here k is in the reciprocal axes of the conventional cell."], "on_the_method": {"known_error": "On compounds with a large volume per atom in our tests, it missed measured formation enthalpies by 0.06 eV per atom and volumes by 1.7% on average. Its competing phases and elements may have used any of our builds. Put on one zero, their energies agreed within 0.13 meV per atom in nine of ten, but about one magnetic run in fifty ended in another state."}}, "run_times": {"relaxation_and_ground_state": ["The learned potential PET-MAD, first guess at the structure, which DFT may not use (14 atoms): 11 s on 4 vCPUs (Intel Xeon).", "r²SCAN+rVV10 single point (14 atoms, 24 k-points, spin-polarised): 15 s on 4 vCPUs (Intel Xeon).", "r²SCAN+rVV10 single point (14 atoms, 96 k-points): 4 s on 16 vCPUs (AMD EPYC).", "r²SCAN+rVV10 relaxation (14 atoms, 24 k-points, 7 steps): 5 s on 16 vCPUs (AMD EPYC).", "r²SCAN+rVV10 single point with band energies, 2 runs (14 atoms, 24 k-points): 4 s (bands at 25 k-points) and 6 s (bands at 84 k-points) on 16 vCPUs (AMD EPYC).", "Together these used 6.8 vCPU-minutes."]}}